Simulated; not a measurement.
{"formula": "KBiP4O12", "space_group": "P2_1/c", "property": "band gap under pressure", "method": {"name": "r²SCAN, from cells of slightly less and more volume with the shape and atoms relaxed, at 0 K", "program": "dft", "known_error": "In our tests of r²SCAN on nine mostly stiff crystals without moments, the gap's dE/d ln V was on average 1.0 eV from the measured one and its dE/dP 7 meV per GPa, though a soft crystal's error per GPa can be many times that."}, "notes": ["The slopes leave out spin–orbit coupling, which can change them.", "The remaining notes are on the crystal's structure and ground state.", "With spin–orbit coupling a gap in r²SCAN is usually too narrow, so it needn't be nearer the real one than the gap without."], "caution": "The crystal's structure or ground state is in some doubt; see the notes after the results.", "values": {"gap_slope_with_pressure_meV_per_GPa": 72.3, "gap_slope_with_log_volume_eV": -3.89, "least_direct_gap_slope_with_log_volume_eV": -3.91, "hydrostatic_bulk_modulus_GPa": 53.8}, "structure": {"cell": {"a": 10.49, "b": 9.05, "c": 12.838, "beta": 126.09}, "sites": [["K", "4e", 0.2541, 0.0752, 0.0465], ["Bi", "4e", 0.3154, 0.7255, 0.8147], ["P", "4e", 0.017, 0.022, 0.2644], ["P", "4e", 0.1957, 0.6047, 0.0167], ["P", "4e", 0.3165, 0.1703, 0.3559], ["P", "4e", 0.3834, 0.0955, 0.7395], ["O", "4e", 0.0348, 0.5471, 0.8876], ["O", "4e", 0.0576, 0.5888, 0.7018], ["O", "4e", 0.1429, 0.5894, 0.3193], ["O", "4e", 0.147, 0.1512, 0.3281], ["O", "4e", 0.1567, 0.7103, 0.0832], ["O", "4e", 0.257, 0.0497, 0.5928], ["O", "4e", 0.271, 0.2051, 0.7505], ["O", "4e", 0.3052, 0.6506, 0.9848], ["O", "4e", 0.3618, 0.0351, 0.3182], ["O", "4e", 0.4202, 0.2352, 0.4875], ["O", "4e", 0.4303, 0.5339, 0.3269], ["O", "4e", 0.4892, 0.6853, 0.7474]], "relaxed_in": "r²SCAN", "starting_structure": "a measured one from the Crystallography Open Database"}, "ground_state": {"method": "r²SCAN", "program": "dft", "energy_above_hull_meV_per_atom": 0, "band_gap_eV": 5.66, "band_gap_with_spin_orbit_eV": 4.47, "magnetic_order": "none"}, "notes_on_the_results": {"notes": ["With 2% less and more volume (steps of 0.02 in ln V), and the shape and atoms relaxed, the pressure changes by +1.15 and −1.01 GPa, which is a bulk modulus of 53.8 GPa. Each 1% of volume changes a by 0.36%, b by 0.26% and c by 0.18%, and the angles too.", "The r²SCAN gap changes by +75 meV when squeezed and by −81 meV when stretched, so dE/d ln V is −3.89 eV and dE/dP is 72.3 meV per GPa.", "The least direct gap changes by +75 meV when squeezed and by −82 meV when stretched, so its dE/d ln V is −3.91 eV and its dE/dP is 72.6 meV per GPa.", "The remaining notes are on the crystal's structure and ground state.", "The ground state's band edges weren't searched for again with spin–orbit coupling, so its gap with that may be too wide.", "Without spin–orbit coupling, a wide gap in r²SCAN of an oxide of Bi is typically within about 10% of the measured edge of absorption."]}, "run_times": {"this_property": ["r²SCAN relaxation in a fixed cell, 9 runs (72 atoms, 36 k-points): from 77 s (4 steps) to 7.3 min (8 steps) on 16 vCPUs (Intel Xeon), summing to 27 min.", "r²SCAN single point with band energies, 3 runs (72 atoms, 12 k-points, bands at 37 k-points): 46 to 50 s each on 16 vCPUs (Intel Xeon), summing to 2.4 min.", "Together these used 7.7 vCPU-hours."]}}